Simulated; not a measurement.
{"formula": "La3SbSe6", "space_group": "Cmc2_1", "property": "surface energy and band edges", "of": {"face": "(1 1 0)", "termination": "Se, with La at 0.21 Å and Se at 0.54 Å beneath it as cut"}, "method": {"name": "r²SCAN+rVV10 on a slab", "program": "dft"}, "notes": ["The cut breaks 8.9 La–Se (3.02 to 3.05 Å) bonds per nm², for the two new faces together.", "The slab is bare and stoichiometric. A learned potential (PET-OMat) chose its cut and starting positions, from which r²SCAN+rVV10 relaxed it.", "The values leave out spin–orbit coupling.", "The remaining notes are on the crystal's structure and ground state.", "The gap in r²SCAN+rVV10 is typically 20 to 30% too narrow, by our tests."], "caution": "Some of these results are doubtful; see the notes after them.", "structure": {"cell": {"a": 11.512, "b": 14.414, "c": 7.29}, "sites": [["La", "4a", 0, 0.098, 0], ["La", "8b", 0.1837, 0.3997, 0.0967], ["Sb", "4a", 0, 0.3242, 0.6155], ["Se", "4a", 0, 0.2663, 0.2505], ["Se", "4a", 0, 0.49, 0.8537], ["Se", "8b", 0.1643, 0.0294, 0.2967], ["Se", "8b", 0.1649, 0.2398, 0.801]], "relaxed_in": "r²SCAN+rVV10", "starting_structure": "a calculated one from the Alexandria database", "slab": {"atoms": 40, "thickness_A": 18.0, "surface_cell": {"a": 7.29, "b": 9.22, "gamma": 90.0}}}, "values": {"surface_energy_J_per_m2": null, "ionisation_energy_eV": null, "electron_affinity_eV": null}, "ground_state": {"method": "r²SCAN+rVV10", "program": "dft", "energy_above_hull_meV_per_atom": 63, "magnetic_order": "none"}, "notes_on_the_results": {"notes": ["More than 3.5 Å below the face, neighbouring atoms move 0.5 Å against each other as the slab relaxes, so it may no longer be a piece of this crystal. So its figures are unreliable, and none is given as a value."], "on_the_method": {"known_error": "None applies, since it gives no value."}}, "run_times": {"this_property": ["The learned potential PET-OMat, first guess at the structure, which DFT may not use (20 atoms): 7 s on 4 vCPUs (Intel Xeon).", "The learned potential PET-OMat, screening and relaxations of candidate slabs, 3 runs (at most 128 atoms): from 55 s (1 face) to 5.1 min (13 faces) on 16 vCPUs, summing to 8.0 min.", "r²SCAN+rVV10 single point, 13 runs: from 13 s (40 atoms, 10 k-points) to 3.8 min (40 atoms, 195 k-points) on 16 vCPUs, summing to 11 min.", "r²SCAN+rVV10 single point, 3 runs (20 atoms): from 23 s (3×3×3 k-mesh) to 47 s (30 k-points) on 4 vCPUs (AMD EPYC), summing to 1.7 min.", "r²SCAN+rVV10 single point (120 atoms, 15 k-points, cell with vacuum): 7.9 min on 32 vCPUs (Intel Xeon).", "r²SCAN+rVV10 relaxation in a fixed cell, 6 runs (cell with vacuum): from 34 s (40 atoms, 4 k-points, 6 steps) to 97 s (60 atoms, 4 k-points, 8 steps) on 16 vCPUs, summing to 5.6 min.", "r²SCAN+rVV10 single point with band energies, 2 runs (60 atoms, cell with vacuum): 1.8 min (4 k-points, bands at 10 k-points) and 2.2 min (6 k-points, bands at 14 k-points) on 16 vCPUs (AMD EPYC).", "r²SCAN+rVV10 single point with band energies, 2 runs (20 atoms, bands at 1 k-point): 25 s (3×3×3 k-mesh) and 32 s (36 k-points) on 4 vCPUs (AMD EPYC).", "HSE06 single point with band energies (20 atoms, 36 k-points, bands at 7 k-points): 59 s on 32 vCPUs (AMD EPYC).", "HSE06 single point, 2 runs (40 atoms, 4 k-points, cell with vacuum): 2.2 to 2.5 min each on 16 vCPUs.", "Together these used 14 vCPU-hours.", "These runs were for 5 cuts of its faces together."]}}